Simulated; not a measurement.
{"formula": "CdGa4P4S", "space_group": "R3m", "property": "surface energy and band edges", "of": {"face": "(0 1 -1 20)", "terminations": ["S, with CdGa4P4 at 0.25 Å beneath it as cut", "CdGa4P4, with S at 0.25 Å beneath it as cut"]}, "method": {"name": "r²SCAN on a slab, with HSE06 for the band edges that are marked so", "program": "dft", "known_error": "In our tests on ten faces, ionisation energies were on average 0.4 eV off in HSE06 and 0.8 in r²SCAN, and up to 1.1 and 1.7 too low (MgO), and seven faces' affinities 0.3 and 0.4 eV off on average, and up to 0.9 and 1.2; the surface energy is untested."}, "notes": ["The band edges are the crystal's own, and leave out the face's states in the gap, which either side may hold.", "The cut breaks 6.5 Ga–P (2.36 to 2.37 Å), 0.9 Cd–P (2.50 Å), 0.9 Cd–S (2.54 Å) and 0.9 Ga–S (2.30 Å) bonds per nm², for the two new faces together.", "The slab's two sides differ, so its energy and stress are their means, and any pair of numbers is in the order of the terminations.", "The slab is bare and stoichiometric. A learned potential (PET-OMat) chose its cut and starting positions, from which r²SCAN relaxed it, with its middle held. A reconstruction may have been missed.", "The remaining notes are on the crystal's structure and ground state.", "The gap in r²SCAN is typically 20 to 30% too narrow, by our tests."], "values": {"mean_surface_energy_J_per_m2": 0.81, "ionisation_energy_eV": [5.64, 5.5], "electron_affinity_eV": [3.73, 3.59], "ionisation_energy_hse06_eV": [5.87, 5.73], "electron_affinity_hse06_eV": [3.51, 3.37], "empty_surface_states_below_conduction_bottom_eV": 0.57, "mean_tensile_surface_stress_averaged_over_directions_N_per_m": 0.4, "outer_atoms_move_out_from_slab_middle_A": [{"S": 0.3}, {"Ga": -0.42, "P": 0.18, "Cd": -0.54}]}, "structure": {"cell": {"a": 3.885, "c": 48.454}, "sites": [["Cd", "3a", 0, 0, 0], ["Ga", "3a", 0, 0, 0.1969], ["Ga", "3a", 0, 0, 0.4007], ["Ga", "3a", 0, 0, 0.5947], ["Ga", "3a", 0, 0, 0.7988], ["P", "3a", 0, 0, 0.0516], ["P", "3a", 0, 0, 0.2459], ["P", "3a", 0, 0, 0.4497], ["P", "3a", 0, 0, 0.8478], ["S", "3a", 0, 0, 0.6421]], "relaxed_in": "r²SCAN", "starting_structure": "a calculated one, made by putting other elements into a structure from the Materials Project or the Crystallography Open Database and relaxing it with the learned potential PET-OMat", "slab": {"atoms": 90, "thickness_A": 17.7, "surface_cell": {"a": 3.88, "b": 27.64, "gamma": 90.0}}}, "ground_state": {"method": "r²SCAN", "program": "dft", "energy_above_hull_meV_per_atom": 21, "magnetic_order": "none"}, "run_times": {"this_property": ["The learned potential PET-OMat, first guess at the structure, which DFT may not use (10 atoms): 8 s on 4 vCPUs (AMD EPYC).", "The learned potential PET-OMat, screening and relaxations of candidate slabs, 5 runs (at most 128 atoms): from 33 s (1 face) to 3.9 min (14 faces) on 16 vCPUs, summing to 8.2 min.", "r²SCAN relaxation in a fixed cell (60 atoms, 3 k-points, cell with vacuum, 4 steps): 63 s on 4 vCPUs (AMD EPYC 9R45).", "r²SCAN relaxation in a fixed cell, 5 runs (cell with vacuum): from 52 s (60 atoms, 5 k-points, 4 steps) to 2.3 min (120 atoms, 3 k-points, 7 steps) on 16 vCPUs (AMD EPYC), summing to 7.2 min.", "r²SCAN single point, 7 runs: from 10 s (10 atoms, 78 k-points) to 1.8 min (60 atoms, 6 k-points, cell with vacuum) on 4 vCPUs, summing to 4.7 min.", "r²SCAN single point, 25 runs: from 23 s (60 atoms, 4 k-points, cell with vacuum) to 11 min (120 atoms, 28 k-points, cell with vacuum) on 16 vCPUs (AMD EPYC), summing to 80 min.", "r²SCAN single point with band energies, 3 runs (6 k-points, cell with vacuum): from 2.9 min (90 atoms, bands at 15 k-points) to 7.2 min (120 atoms, bands at 17 k-points) on 16 vCPUs (AMD EPYC), summing to 13 min.", "r²SCAN single point with band energies (10 atoms, 49 k-points, bands at 1 k-point): 7 s on 4 vCPUs (AMD EPYC).", "HSE06 single point with band energies (10 atoms, 49 k-points, bands at 1 k-point): 28 s on 16 vCPUs (AMD EPYC).", "HSE06 single point, 3 runs (cell with vacuum): from 14 min (60 atoms, 2 k-points) to 44 min (80 atoms, 2 k-points) on 16 vCPUs (AMD EPYC), summing to 1.7 h.", "Together these used 56 vCPU-hours.", "These runs were for 9 cuts of its faces together."]}}